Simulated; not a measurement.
{"formula": "ScCoSb", "space_group": "P6_3mc", "property": "altermagnetism and spin splitting", "method": {"name": "r²SCAN", "program": "dft", "known_error": "Its classing of a given order agreed with a second analysis for all 137 antiferromagnets in our tests, so it is as sure as the calculated order and structure."}, "notes": ["The values leave out spin–orbit coupling.", "The remaining notes are on the crystal's structure and ground state.", "r²SCAN puts the magnetic metals Cr, Fe and Co too low in energy beside many of their compounds, so one that has been made can seem unstable, most of all where that element is among its competing phases.", "r²SCAN can give a metal moments that are too large, or that the real one lacks, and can choose the wrong order."], "caution": "The crystal's structure or ground state is in some doubt; see the notes after the results.", "values": {"is_altermagnet": false, "largest_spin_moment_within_a_sphere_μB": 1.14, "best_other_order_less_best_altermagnet_meV_per_magnetic_atom": -39}, "structure": {"cell": {"a": 4.328, "c": 6.721}, "sites": [["Sc", "2a", 0, 0, 0], ["Co", "2b", "1/3", "2/3", 0.1667], ["Sb", "2b", "1/3", "2/3", 0.7635]], "relaxed_in": "r²SCAN", "starting_structure": "a calculated one from the Open Quantum Materials Database"}, "ground_state": {"method": "r²SCAN", "program": "dft", "energy_above_hull_meV_per_atom": 120, "magnetic_order": "antiferromagnetic"}, "notes_on_the_results": {"notes": ["In the calculated order, spins are opposed in 2/3 of the Co–Co pairs at 4.19 Å and in 2/3 at 4.33 Å. The real crystal's pattern can be another.", "It isn't an altermagnet, since a translation takes one spin's atoms to the other's, which makes the two spins' bands the same at every k-point. Of the orders that were searched, the best altermagnet lies 39 meV per Co higher. That compares the best order of each sort on the structure and k-points of the search's rougher runs, and so leaves out what each gains by relaxing.", "The remaining notes are on the crystal's structure and ground state.", "Another structure of this formula, one built by analogy with a form of ScCoP, in space group Pnma, lies 22 meV per atom below the crystal.", "In its magnetic order, a distortion shifts atoms by up to 0.01 Å, which is averaged out in the structure that is given."]}}